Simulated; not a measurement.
{"molecule": "ZrCl3I", "what": "How trichloroiodozirconium ionises, takes up an electron and breaks into ions, in the gas", "formula": "Cl3IZr", "about": "Each species is calculated as one molecule in vacuum, in its lowest form found. Molecules are chosen to fill series, and some have never been made.", "series": ["The ions of MCl3I, in the gas", "The ions of ZrCl3X, in the gas", "The ions of ZrClₙI, in the gas", "The ions of ZrCl₄₋ₙIₙ, in the gas", "Ions by the loss of Cl from MCl3I, in the gas", "Ions by the loss of Cl from ZrCl3X, in the gas", "Ions by the loss of Cl from ZrClₙI, in the gas", "Ions by the loss of I from MCl3I, in the gas", "Ions by the loss of X from ZrCl3X, in the gas", "Ions by the loss of I from ZrClₙI, in the gas"], "method": {"program": "PySCF 2.15.1, with density fitting. Our own code converges most of its orbitals, by direct minimisation, moves the atoms, and does some of its sums in a faster order.", "structures": "Relaxed in ωB97X-D3(BJ) and def2-TZVP (def2-SVP on C and H past 12 atoms), with core potentials beyond Kr, and with diffuse s and p functions for an anion. Differences of its forces gave the harmonic vibrations. Hirshfeld's charges and spins rest on spherical, spin-restricted Hartree–Fock atoms in their ground configurations, with fractional fillings.", "search": "A neutral's shapes, conformers and spins were searched with the learned potential OrbMol-v2, and then with DFT. Each ion was relaxed in its likely spins, first in def2-SVP, from the neutral's structure, from forms that the potential proposed and, with up to 8 atoms, from stretched and bent ones. It's the lowest form that any start reached, even if its bonds changed. Other isomers weren't searched for, and may lie lower.", "energies": "Differences of single points on those structures, with all electrons and scalar relativity (X2C), in x2c-TZVPPall with diffuse s, p and d functions (on H, x2c-TZVPall with a diffuse s). Each electronic state is the lowest found in ωB97X-D3(BJ), and the other methods start from it. Open shells are unrestricted, and so is a singlet where that was found to lower it. The main method is ωB97M-V, whose VV10 term is added after convergence, and B2GP-PLYP is a double hybrid. Each species has the spin that is lowest in ωB97M-V, unless all three other functionals put another lower. PBE0, and r²SCAN more so, tend to spread a hole or an extra electron too widely, which makes such ions too stable. An anion counts only if it holds its electron, in ωB97M-V and at its own structure, since the energy of one that doesn't depends on the basis.", "CCSD(T)": "On BHandHLYP's determinant of the same state, in x2c-QZVPPall with diffuse s to f functions (on H, x2c-TZVPPall with diffuse s and p). The empty orbitals are cut to the natural ones with fillings over about 10⁻⁴, and MP2 adds the rest. The valence is correlated, with the outer core of groups 1 to 12 and the filled d shell of groups 13 and 14. It isn't extrapolated to a complete basis.", "shared_terms": "Every method's value includes the same spin–orbit shift, from two-component X2C with Boettger's screening, in a split-valence basis, with 30% exact and 70% non-collinear Slater exchange, whose spin part is scaled where a transition metal's spin would otherwise change. In tests that scaling itself lowered a state by up to 0.14 eV (2% of an ionisation energy), and which states had it isn't recorded. The shift can also miss much of a degenerate level's lowering, which matters most in small radicals of heavy metals. Adiabatic values and thresholds are for 0 K, with the same unscaled zero-point energies. Vertical ones have none. An affinity is positive where the anion lies below the neutral.", "neutrals_whose_search_was_refined_in_PBE0-D3(BJ)_in_dft": ["ZrCl3I", "ZrCl2I", "ZrCl3"]}, "checks_against_measurements": ["On 24 measured vertical ionisation energies of transition metals' compounds (d⁰ and d¹⁰ halides and oxides, metallocenes and two carbonyls), ωB97M-V is off by a mean of 0.22 eV (2.3%), which passes the limit of 5% that was set beforehand, as do its trends. Its mean signed error is -0.7%, and its largest is 0.64 eV. Its differences between related molecules are 32% off, and 27 of the 30 that are clearly not zero have the right sign. The other methods' mean errors are PBE0-D3(BJ) 3.5% on 24, r²SCAN-D4 4.2% on 24, B2GP-PLYP-D3(BJ) 4.2% on 24, CCSD(T) 1.6% on 16.", "On 23 measured adiabatic ionisation energies of transition metals' compounds (small oxides, carbonyls, Cp compounds and three monofluorides), ωB97M-V is off by a mean of 0.22 eV (2.9%), which passes the limit of 5% that was set beforehand, as do its trends. It had no case like this one, so this counts as unchecked.", "On 36 measured adiabatic electron affinities of transition metals' compounds (mostly oxides and carbonyls, with only two halides), ωB97M-V is off by a mean of 0.20 eV (9.8%), which passes the limit of 12% that was set beforehand, as do its trends. It had no case like this one, so this counts as unchecked.", "On 14 measured vertical detachment energies (two thirds of them of metal halides' closed-shell anions), ωB97M-V is off by a mean of 0.13 eV (2.7%), but that is too few to judge. It gave no value for 1 more. Its mean signed error is -2.0%, and its largest is 0.22 eV. Its differences between related molecules are 17% off, and 5 of the 5 that are clearly not zero have the right sign. The other methods' mean errors are PBE0-D3(BJ) 11.1% on 14, r²SCAN-D4 15.0% on 14, B2GP-PLYP-D3(BJ) 5.4% on 14, CCSD(T) 1.2% on 14.", "On 16 measured thresholds of dissociative ionisation (of halomethanes, three hydrides and three carbonyls), ωB97M-V is off by a mean of 0.25 eV (2.1%), which passes the limit of 3% that was set beforehand, as do its trends. It had no case like this one, so this counts as unchecked.", "Vertical affinities and the other thresholds have no check of their own."], "check_of_the_search": "120 of these molecules, of up to 25 atoms, were drawn at random and calculated again from other starts, with twice the search. Of 63 main-group ones, 59 kept their ionisation energies and adiabatic affinity within 0.05 eV (about 0.5% of an ionisation energy), and in 1 a value changed by over 0.2 eV or only one search found the ion. Of 57 with a transition metal, 54 kept their ionisation energies and adiabatic affinity within 0.05 eV (about 0.5% of an ionisation energy), and in none a value changed by over 0.2 eV or only one search found the ion.", "check_in_a_second_code": "Psi4 1.11 repeated ωB97M-V's single points for 56 small molecules drawn at random, from its own first guess and with no search for the electronic state. Of 99 adiabatic ionisation energies and affinities, 88 agree within 0.02 eV (about 0.2% of an ionisation energy, or 1% of an affinity), and 9 differ by over 0.1 eV. In 8 of those Psi4's total energies are the higher, as they would be if it stopped in a higher state. The median difference is 0.3 meV. ", "doubts": ["ωB97X-D3(BJ)'s bonds from iodine to heavy atoms are often 1 to 2% shorter than PBE0-D3(BJ)'s, and probably too short and stiff. We estimate that this lowers every method's vertical affinity and detachment energy by about 0.05 eV for each iodine, and by up to 0.3 eV (10 to 17%) in SnI4.", "Some of these results are doubtful; see the notes after them."], "ionisation": {"vertical_ionisation_energy": {"eV": {"ωB97M-V": 10.14, "PBE0-D3(BJ)": 10.1, "r²SCAN-D4": 10.0, "B2GP-PLYP-D3(BJ)": 10.16, "CCSD(T)": 10.22}, "agreement": "They agree on its sign, and span 0.22 eV (2% of ωB97M-V's).", "of_which_eV": {"spin–orbit": -0.28}}, "adiabatic_ionisation_energy": {"eV": {"ωB97M-V": 9.78, "PBE0-D3(BJ)": 9.78, "r²SCAN-D4": 9.77, "B2GP-PLYP-D3(BJ)": 9.84, "CCSD(T)": 9.88}, "agreement": "They agree on its sign, and span 0.11 eV (1% of ωB97M-V's).", "of_which_eV": {"zero-point": -0.01, "spin–orbit": -0.2}}, "the_ion's_relaxation_from_the_neutral's_structure_in_ωB97M-V_eV": -0.44, "the_orbital_that_is_emptied_in_ωB97M-V": {"percent_on": {"I 5p": 87, "Cl 3p": 7, "Zr 4d": 5}, "rms_radius_Å": 1.8, "without_that_electron_it_is_a": "doublet"}}, "attachment": {"vertical_electron_affinity": {"eV": {"ωB97M-V": 1.37, "PBE0-D3(BJ)": 1.29, "r²SCAN-D4": 1.14, "B2GP-PLYP-D3(BJ)": 1.14, "CCSD(T)": 1.19}, "agreement": "They agree on its sign, and span 0.23 eV (17% of ωB97M-V's).", "of_which_eV": {"spin–orbit": 0.01}}, "adiabatic_electron_affinity": {"eV": {"ωB97M-V": 1.87, "PBE0-D3(BJ)": 1.73, "r²SCAN-D4": 1.65, "B2GP-PLYP-D3(BJ)": 1.64, "CCSD(T)": 1.71}, "agreement": "They agree on its sign, and span 0.23 eV (12% of ωB97M-V's).", "of_which_eV": {"zero-point": 0.02, "spin–orbit": -0.01}}, "anion's_vertical_detachment_energy": {"eV": {"ωB97M-V": 2.31, "PBE0-D3(BJ)": 2.18, "r²SCAN-D4": 2.04, "B2GP-PLYP-D3(BJ)": 2.07, "CCSD(T)": 2.12}, "agreement": "They agree on its sign, and span 0.27 eV (12% of ωB97M-V's).", "of_which_eV": {"spin–orbit": -0.01}}, "the_ion's_relaxation_from_the_neutral's_structure_in_ωB97M-V_eV": -0.5, "the_extra_electron's_orbital_in_the_relaxed_anion_in_ωB97M-V": {"percent_on": {"Zr 4d": 70, "Cl 3p": 11, "I 5p": 6, "Zr 5s": 4, "beyond the free atoms' filled and partly filled shells": 9}, "rms_radius_Å": 1.7, "without_that_electron_it_is_a": "singlet"}}, "breaking": {"a_threshold_is": "The least energy that an electron has to bring, for two parts at rest in their lowest forms. An ion can appear later than that, since no barrier or rate of breaking is calculated, and attachment happens only at the molecule's resonances, which aren't calculated either. A negative threshold means that the step gives out energy. To break a bond into neutrals or an ion pair, an electron usually has to excite the molecule first, which can take several eV more than the energy given. Only the breaks that are listed were calculated, and another, such as one within a ligand or the loss of H2 or HX, may need less.", "breaks": [{"parts": [{"species": "ZrCl2I", "name": "dichloroiodozirconium", "spins": {"ZrCl2I": "doublet", "ZrCl2I⁺": "singlet", "ZrCl2I⁻": "triplet"}, "in_ωB97M-V_eV": {"adiabatic ionisation energy": 7.77, "adiabatic electron affinity": 1.6}}, {"species": "Cl", "name": "chlorine atom", "spins": {"Cl": "doublet", "Cl⁺": "triplet", "Cl⁻": "singlet"}, "in_ωB97M-V_eV": {"adiabatic ionisation energy": 12.99, "adiabatic electron affinity": 3.59}}], "thresholds": [{"bond dissociation energy at 0 K": "ZrCl3I → ZrCl2I + Cl", "eV": {"ωB97M-V": 4.83, "PBE0-D3(BJ)": 4.85, "r²SCAN-D4": 4.93, "B2GP-PLYP-D3(BJ)": 4.94, "CCSD(T)": 4.88}, "agreement": "They agree on its sign, and span 0.11 eV (2% of ωB97M-V's).", "of_which_eV": {"zero-point": -0.05, "spin–orbit": -0.04}}, {"dissociative ionisation": "e⁻ + ZrCl3I → ZrCl2I⁺ + Cl + 2 e⁻", "eV": {"ωB97M-V": 12.6, "PBE0-D3(BJ)": 12.5, "r²SCAN-D4": 12.54, "B2GP-PLYP-D3(BJ)": 12.56, "CCSD(T)": 12.58}, "agreement": "They agree on its sign, and span 0.10 eV (1% of ωB97M-V's).", "of_which_eV": {"zero-point": -0.03, "spin–orbit": -0.05}, "dissociation_energy_of_ZrCl3I⁺_into_these_in_ωB97M-V_eV": 2.82}, {"dissociative ionisation": "e⁻ + ZrCl3I → ZrCl2I + Cl⁺ + 2 e⁻", "eV": {"ωB97M-V": 17.82, "PBE0-D3(BJ)": 17.83, "r²SCAN-D4": 17.96, "B2GP-PLYP-D3(BJ)": 17.83, "CCSD(T)": 17.78}, "agreement": "They agree on its sign, and span 0.18 eV (1% of ωB97M-V's).", "of_which_eV": {"zero-point": -0.05, "spin–orbit": -0.01}, "dissociation_energy_of_ZrCl3I⁺_into_these_in_ωB97M-V_eV": 8.04}, {"dissociative attachment": "e⁻ + ZrCl3I → ZrCl2I⁻ + Cl", "eV": {"ωB97M-V": 3.23, "PBE0-D3(BJ)": 3.28, "r²SCAN-D4": 3.39, "B2GP-PLYP-D3(BJ)": 3.48, "CCSD(T)": 3.36}, "agreement": "They agree on its sign, and span 0.25 eV (8% of ωB97M-V's).", "of_which_eV": {"zero-point": -0.06, "spin–orbit": -0.03}, "dissociation_energy_of_ZrCl3I⁻_into_these_in_ωB97M-V_eV": 5.1}, {"dissociative attachment": "e⁻ + ZrCl3I → ZrCl2I + Cl⁻", "eV": {"ωB97M-V": 1.25, "PBE0-D3(BJ)": 1.33, "r²SCAN-D4": 1.36, "B2GP-PLYP-D3(BJ)": 1.43, "CCSD(T)": 1.36}, "agreement": "They agree on its sign, and span 0.18 eV (14% of ωB97M-V's).", "of_which_eV": {"zero-point": -0.05, "spin–orbit": 0.0}, "dissociation_energy_of_ZrCl3I⁻_into_these_in_ωB97M-V_eV": 3.12}, {"ion pair": "e⁻ + ZrCl3I → ZrCl2I⁺ + Cl⁻ + e⁻", "eV": {"ωB97M-V": 9.01, "PBE0-D3(BJ)": 8.98, "r²SCAN-D4": 8.97, "B2GP-PLYP-D3(BJ)": 9.05, "CCSD(T)": 9.05}, "agreement": "They agree on its sign, and span 0.08 eV (1% of ωB97M-V's).", "of_which_eV": {"zero-point": -0.03, "spin–orbit": -0.01}}]}, {"parts": [{"species": "ZrCl3", "name": "zirconium trichloride", "spins": {"ZrCl3": "doublet", "ZrCl3⁺": "singlet", "ZrCl3⁻": "singlet"}, "in_ωB97M-V_eV": {"adiabatic ionisation energy": 7.89, "adiabatic electron affinity": 1.42}}, {"species": "I", "name": "iodine atom", "spins": {"I": "doublet", "I⁺": "triplet", "I⁻": "singlet"}, "in_ωB97M-V_eV": {"adiabatic ionisation energy": 10.32, "adiabatic electron affinity": 2.92}}], "thresholds": [{"bond dissociation energy at 0 K": "ZrCl3I → ZrCl3 + I", "eV": {"ωB97M-V": 3.25, "PBE0-D3(BJ)": 3.41, "r²SCAN-D4": 3.44, "B2GP-PLYP-D3(BJ)": 3.56, "CCSD(T)": 3.36}, "agreement": "They agree on its sign, and span 0.31 eV (10% of ωB97M-V's).", "of_which_eV": {"zero-point": -0.03, "spin–orbit": -0.28}}, {"dissociative ionisation": "e⁻ + ZrCl3I → ZrCl3⁺ + I + 2 e⁻", "eV": {"ωB97M-V": 11.13, "PBE0-D3(BJ)": 11.22, "r²SCAN-D4": 11.21, "B2GP-PLYP-D3(BJ)": 11.39, "CCSD(T)": 11.25}, "agreement": "They agree on its sign, and span 0.26 eV (2% of ωB97M-V's).", "of_which_eV": {"zero-point": -0.02, "spin–orbit": -0.28}, "dissociation_energy_of_ZrCl3I⁺_into_these_in_ωB97M-V_eV": 1.35}, {"dissociative ionisation": "e⁻ + ZrCl3I → ZrCl3 + I⁺ + 2 e⁻", "eV": {"ωB97M-V": 13.57, "PBE0-D3(BJ)": 13.77, "r²SCAN-D4": 13.82, "B2GP-PLYP-D3(BJ)": 13.83, "CCSD(T)": 13.62}, "agreement": "They agree on its sign, and span 0.26 eV (2% of ωB97M-V's).", "of_which_eV": {"zero-point": -0.03, "spin–orbit": -0.49}, "dissociation_energy_of_ZrCl3I⁺_into_these_in_ωB97M-V_eV": 3.79}, {"dissociative attachment": "e⁻ + ZrCl3I → ZrCl3⁻ + I", "eV": {"ωB97M-V": 1.83, "PBE0-D3(BJ)": 2.12, "r²SCAN-D4": 2.16, "B2GP-PLYP-D3(BJ)": 2.26, "CCSD(T)": 1.91}, "agreement": "They agree on its sign, and span 0.43 eV (23% of ωB97M-V's).", "of_which_eV": {"zero-point": -0.05, "spin–orbit": -0.29}, "dissociation_energy_of_ZrCl3I⁻_into_these_in_ωB97M-V_eV": 3.7}, {"dissociative attachment": "e⁻ + ZrCl3I → ZrCl3 + I⁻", "eV": {"ωB97M-V": 0.32, "PBE0-D3(BJ)": 0.44, "r²SCAN-D4": 0.44, "B2GP-PLYP-D3(BJ)": 0.64, "CCSD(T)": 0.43}, "agreement": "They agree on its sign, and span 0.32 eV (100% of ωB97M-V's).", "of_which_eV": {"zero-point": -0.03, "spin–orbit": 0.02}, "dissociation_energy_of_ZrCl3I⁻_into_these_in_ωB97M-V_eV": 2.2}, {"ion pair": "e⁻ + ZrCl3I → ZrCl3⁺ + I⁻ + e⁻", "eV": {"ωB97M-V": 8.21, "PBE0-D3(BJ)": 8.26, "r²SCAN-D4": 8.21, "B2GP-PLYP-D3(BJ)": 8.47, "CCSD(T)": 8.31}, "agreement": "They agree on its sign, and span 0.26 eV (3% of ωB97M-V's).", "of_which_eV": {"zero-point": -0.02, "spin–orbit": 0.02}}]}], "notes": ["In ωB97M-V the lowest dissociative ionisation here is e⁻ + ZrCl3I → ZrCl3⁺ + I + 2 e⁻, at 11.13 eV. It's the lowest in the other methods too.", "In ωB97M-V the lowest dissociative attachment here is e⁻ + ZrCl3I → ZrCl3 + I⁻, at 0.32 eV. It's the lowest in the other methods too."]}, "structures": [{"species": "ZrCl3I", "spin": "singlet", "in_ωB97X-D3(BJ)": {"parts": [{"part": "Zr", "count": 1, "Hirshfeld_charge_e": 0.56}, {"part": "Cl", "count": 3, "distances_Å": {"Zr–Cl": 2.31}, "Hirshfeld_charge_e": -0.16}, {"part": "I", "count": 1, "distances_Å": {"Zr–I": 2.646}, "Hirshfeld_charge_e": -0.09}], "angles_degrees": {"Cl–Zr–Cl": [109, 110], "Cl–Zr–I": [109, 110]}, "zero_point_energy_eV": 0.124, "harmonic_wavenumbers_cm⁻¹": "76 77 95 104 104 262 410 440 440", "atoms_Å": "Zr 0.000 0.000 0.000; Cl 0.549 -2.241 0.124; Cl 0.094 0.695 -2.201; Cl 1.491 1.233 1.262; I -2.449 0.363 0.935"}}, {"species": "ZrCl3I⁺", "spin": "doublet", "⟨S²⟩_in_ωB97M-V": 0.75, "starts_relaxed": {"by the learned potential": 22, "by DFT": 9}, "in_ωB97X-D3(BJ)": {"parts": [{"part": "Zr", "count": 1, "Hirshfeld_charge_e": 0.7, "Hirshfeld_spin": 0.0}, {"part": "Cl", "count": 2, "distances_Å": {"Zr–Cl": 2.27}, "Hirshfeld_charge_e": -0.06, "Hirshfeld_spin": 0.0}, {"part": "Cl", "count": 1, "distances_Å": {"Zr–Cl": 2.294}, "Hirshfeld_charge_e": -0.05, "Hirshfeld_spin": 0.1}, {"part": "I", "count": 1, "distances_Å": {"Zr–I": 2.821}, "Hirshfeld_charge_e": 0.46, "Hirshfeld_spin": 0.89}], "angles_degrees": {"Cl–Zr–Cl": [116], "Cl–Zr–I": [82, 110, 111]}, "zero_point_energy_eV": 0.118, "harmonic_wavenumbers_cm⁻¹": "29 51 58 94 101 200 418 472 486", "atoms_Å": "Zr 0.000 0.000 0.000; Cl 0.393 -2.231 0.150; Cl -0.560 0.797 -2.077; Cl 1.353 1.318 1.259; I -2.707 0.578 0.545"}}, {"species": "ZrCl3I⁻", "spin": "doublet", "⟨S²⟩_in_ωB97M-V": 0.75, "starts_relaxed": {"by the learned potential": 22, "by DFT": 10}, "in_ωB97X-D3(BJ)": {"parts": [{"part": "Zr", "count": 1, "Hirshfeld_charge_e": 0.31, "Hirshfeld_spin": 0.82}, {"part": "Cl", "count": 3, "distances_Å": {"Zr–Cl": 2.412}, "Hirshfeld_charge_e": -0.32, "Hirshfeld_spin": 0.04}, {"part": "I", "count": 1, "distances_Å": {"Zr–I": 2.766}, "Hirshfeld_charge_e": -0.34, "Hirshfeld_spin": 0.06}], "angles_degrees": {"Cl–Zr–Cl": [102, 103, 127], "Cl–Zr–I": [101, 124]}, "zero_point_energy_eV": 0.1, "harmonic_wavenumbers_cm⁻¹": "42 72 80 86 94 208 330 347 361", "atoms_Å": "Zr 0.000 0.000 0.000; Cl 0.262 -2.397 -0.074; Cl 0.424 0.643 -2.288; Cl 1.334 1.580 1.243; I -2.448 0.248 1.265"}}], "notes_on_the_results": {"doubts": ["The spin–orbit shift, which is only rough for a transition metal's ions, is 0.49 eV for e⁻ + ZrCl3I → ZrCl3 + I⁺ + 2 e⁻.", "The singlet of ZrCl2I⁻ lies too close to its triplet to be sure of its spin.", "The methods disagree on the spin of ZrCl3⁻: the triplet is lower in PBE0-D3(BJ), by up to 0.02 eV. The relaxed ZrCl3⁻ is taken as the singlet in every method.", "In the reference determinant of B2GP-PLYP-D3(BJ), ZrCl3⁻ is a mixture of spins (⟨S²⟩ is 0.62, against 0.00 for a pure singlet), which makes B2GP-PLYP-D3(BJ) less sure."]}, "run_times": ["ωB97X-D3(BJ) relaxations of a neutral species, with its vibrations, and its single points in four functionals and with spin–orbit coupling, and its ions at that structure, its Hartree–Fock orbitals and its dipole in small fields, in PySCF, 2 runs (4 to 5 atoms): 682 to 690 s each on 8 vCPUs (AMD EPYC).", "CCSD(T) in a quadruple-zeta basis, in PySCF, 18 runs (4 to 5 atoms): 79 to 2,768 s each on 16 vCPUs (AMD EPYC, Intel Xeon).", "search over the ions' shapes, conformers and spins, with the learned potential OrbMol-v2, 3 runs (4 to 5 atoms): 20 to 24 s each on 4 vCPUs (AMD EPYC, Intel Xeon).", "ωB97X-D3(BJ) relaxations of a cation, with its vibrations, and its single points in four functionals and with spin–orbit coupling, in PySCF, 2 runs (4 to 5 atoms): 528 to 753 s each on 8 vCPUs (AMD EPYC).", "ωB97X-D3(BJ) relaxations of an anion, with its vibrations, and its single points in four functionals and with spin–orbit coupling, in PySCF, 2 runs (4 to 5 atoms): 663 to 850 s each on 8 vCPUs (AMD EPYC).", "ωB97X-D3(BJ) relaxations of a neutral species, with its vibrations, and its single points in four functionals and with spin–orbit coupling, and its ions at that structure, its Hartree–Fock orbitals and its dipole in small fields, in PySCF, 3 runs (1 to 4 atoms): 20 to 479 s each on 4 vCPUs (AMD EPYC).", "CCSD(T) in a quadruple-zeta basis, in PySCF, 6 runs (1 atoms): 6 to 45 s each on 4 vCPUs (AMD EPYC).", "ωB97X-D3(BJ) relaxations of a cation, with its vibrations, and its single points in four functionals and with spin–orbit coupling, in PySCF, 3 runs (1 to 4 atoms): 14 to 255 s each on 4 vCPUs (AMD EPYC).", "ωB97X-D3(BJ) relaxations of an anion, with its vibrations, and its single points in four functionals and with spin–orbit coupling, in PySCF, 3 runs (1 to 4 atoms): 13 to 1,141 s each on 4 vCPUs (AMD EPYC)."]}